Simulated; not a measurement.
{"formula": "Cu3PS4", "space_group": "I-42m", "property": "Seebeck coefficient against doping and temperature", "of": {"carriers": "holes"}, "method": {"name": "Boltzmann equation at a constant relaxation time, on HSE06's bands with spin–orbit coupling, as our own script fitted them to its levels and r²SCAN's", "program": "The DFT code and BoltzTraP2 26.3.1", "known_error": "In our only tests with gaps over 1 eV in r²SCAN, on three oxides and TiCoSb, whose gaps reach 2.2 eV, it fell short of all 14 measured coefficients, typically by a third."}, "notes": ["BoltzTraP2 interpolated the bands from 325 k-points that symmetry leaves distinct, and misses further points near the edges by about 1 meV.", "Each mass is that of one parabolic band with as many holes and the same conductivity or Seebeck coefficient.", "The values without an axis are for grains of all orientations side by side.", "While one sign of carrier conducts, the coefficient depends on how the relaxation time changes with energy, and not on its length. The second set of values has scattering in proportion to the density of states, which in doped crystals missed measurements by more, nearly always falling short, and sometimes had the wrong sign.", "Doping only moves the Fermi level in the static crystal's bands, which is crude at 10²¹ per cm³. Phonon drag and polarons are left out, and whether the crystal can be so doped or so heated isn't calculated.", "The remaining notes are on the crystal's structure and ground state.", "r²SCAN puts Cu's and Ag's filled d levels too high, so such a compound's gap is typically 0.6 to 1.1 eV too narrow, and can close."], "caution": "Some of these results are doubtful; see the notes after them.", "structure": {"cell": {"a": 5.188, "c": 10.201}, "sites": [["Cu", "2a", 0, 0, 0], ["Cu", "4d", 0, 0.5, 0.25], ["P", "2b", 0, 0, 0.5], ["S", "8i", 0.232, 0.232, 0.3805]], "relaxed_in": "r²SCAN", "starting_structure": "a calculated one from the Open Quantum Materials Database"}, "values": {"net_doping_per_cm3": [1e+18, 1e+19, 1e+20, 1e+21], "seebeck_coefficient_microvolt_per_K": {"300 K": [593, 399, 232, 117], "600 K": [750, 552, 359, 184], "900 K": [808, 609, 412, 221]}, "seebeck_coefficient_with_scattering_by_density_of_states_microvolt_per_K": {"300 K": [450, 258, 98, 36], "600 K": [606, 409, 222, 90], "900 K": [699, 501, 307, 143]}, "seebeck_coefficient_by_axis_microvolt_per_K": {"a": {"300 K": [598, 404, 236, 123], "600 K": [757, 559, 365, 190], "900 K": [811, 613, 416, 224]}, "c": {"300 K": [586, 392, 226, 106], "600 K": [738, 541, 347, 174], "900 K": [800, 602, 405, 216]}}, "conductivity_over_relaxation_time_1e18_per_ohm_m_s": {"300 K": [0.035, 0.35, 3.3, 29], "600 K": [0.028, 0.28, 2.8, 26], "900 K": [0.024, 0.24, 2.4, 22]}, "conductivity_over_relaxation_time_by_axis_1e18_per_ohm_m_s": {"a": {"300 K": [0.032, 0.32, 3.1, 28], "600 K": [0.028, 0.28, 2.7, 26], "900 K": [0.024, 0.24, 2.4, 22]}, "c": {"300 K": [0.041, 0.4, 3.8, 31], "600 K": [0.03, 0.3, 3.0, 26], "900 K": [0.024, 0.24, 2.4, 22]}}, "fermi_level_below_the_valence_band_top_eV": {"300 K": [-0.09, -0.03, 0.04, 0.14], "600 K": [-0.28, -0.16, -0.04, 0.1], "900 K": [-0.5, -0.32, -0.14, 0.05]}, "conductivity_mass_in_electron_masses": {"300 K": [0.8, 0.81, 0.85, 0.97], "600 K": [0.99, 0.99, 1.0, 1.1], "900 K": [1.2, 1.2, 1.2, 1.3]}, "seebeck_mass_in_electron_masses": {"300 K": [2.2, 2.2, 2.7, 4.3], "600 K": [3.7, 3.7, 3.8, 4.2], "900 K": [3.8, 3.8, 3.8, 3.8]}, "highest_power_factor_over_relaxation_time_1e10_W_per_m_K2_s": {"300 K": 40, "600 K": 88, "900 K": 110}, "doping_at_that_power_factor_per_cm3": {"300 K": 1e+21, "600 K": 1e+21, "900 K": 1e+21}, "seebeck_coefficient_at_that_power_factor_microvolt_per_K": {"300 K": 117, "600 K": 184, "900 K": 221}, "gap_of_these_bands_eV": 2.11}, "ground_state": {"method": "r²SCAN", "program": "dft", "energy_above_hull_meV_per_atom": 6, "magnetic_order": "none"}, "notes_on_the_results": {"notes": ["The bands are r²SCAN's, corrected by a fit to HSE06's own levels at 49 k-points. Near the edges the fit misses a point that is left out of it by about 2 meV, on average.", "The bands have a gap of 2.11 eV, against a gap of 1.23 eV in r²SCAN with spin–orbit coupling.", "Within 0.3 eV of their top, the valence bands have maxima at Γ (one valley), at Γ (one valley, 0.02 eV lower), at the zone-boundary point k = (0.5, 0.5, 0) (one valley, in one spin–orbit branch, 0.15 eV lower), at the zone-boundary point k = (0.5, 0.5, 0.5) (one valley, in one spin–orbit branch, 0.15 eV lower) and further off at other points. Here k is in the reciprocal axes of the conventional cell. Valleys with a barrier of under 15 meV between them count as one. Where the coupling parts the spins, a valley that is named for a point may lie beside it.", "The highest power factor is sought among the dopings of 10¹⁷ to 10²¹ per cm³ that give the coefficient the carriers' own sign, and leave the Fermi level within 0.5 eV of the gap. At 300, 600 and 900 K it is still rising at one of those limits.", "The remaining notes are on the crystal's structure and ground state.", "The crystal lies 6 meV per atom above another structure of this formula, a measured one (COD 8104123) in space group Pmn2_1."]}, "run_times": {"this_property": ["r²SCAN+SOC single point with band energies, 4 runs (8 atoms, 75 k-points): from 10 s (bands at 30 k-points) to 27 s (bands at 163 k-points) on 16 vCPUs (AMD EPYC), summing to 74 s.", "r²SCAN+SOC single point with band energies, 2 runs (8 atoms, 75 k-points): 16 s (bands at 8 k-points) and 16 s (bands at 11 k-points) on 4 vCPUs (AMD EPYC).", "Gaussian-process model of a hybrid's correction to the bands, 3 runs: 1 to 3 s each on 4 vCPUs (AMD EPYC), summing to 6 s.", "HSE06+SOC single point with band energies, 2 runs (8 atoms, 32 k-points, light settings): 63 s (bands at 18 k-points) and 79 s (bands at 23 k-points) on 16 vCPUs (AMD EPYC).", "BoltzTraP2, band interpolation and Boltzmann transport (8 atoms, 14 bands, 325 irreducible k-points): 6 s on 4 vCPUs (AMD EPYC).", "BoltzTraP2, band interpolation and search for valleys (8 atoms, 14 bands, 325 irreducible k-points): 3 s on 4 vCPUs (AMD EPYC).", "Together these used 61 vCPU-minutes."]}}